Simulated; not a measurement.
{"molecule": "NbO2(OH)", "what": "How hydroxodioxoniobium ionises, takes up an electron and breaks into ions, in the gas", "formula": "HNbO3", "ligands": {"OH": "hydroxo"}, "about": "Each species is calculated as one molecule in vacuum, in its lowest form found. Molecules are chosen to fill series, and some have never been made.", "series": ["The ions of MO2(OH), in the gas", "The ions of NbO2X, in the gas", "The ions of NbOₙ(OH), in the gas", "Ions by the loss of O from MO2(OH), in the gas", "Ions by the loss of O from NbO2X, in the gas", "Ions by the loss of OH from MO2(OH), in the gas", "Ions by the loss of X from NbO2X, in the gas", "Ions by the loss of OH from NbOₙ(OH), in the gas"], "method": {"program": "PySCF 2.15.1, with density fitting. Our own code converges most of its orbitals, by direct minimisation, moves the atoms, and does some of its sums in a faster order.", "structures": "Relaxed in ωB97X-D3(BJ) and def2-TZVP (def2-SVP on C and H past 12 atoms), with core potentials beyond Kr, and with diffuse s and p functions for an anion. Differences of its forces gave the harmonic vibrations. Hirshfeld's charges and spins rest on spherical, spin-restricted Hartree–Fock atoms in their ground configurations, with fractional fillings.", "search": "A neutral's shapes, conformers and spins were searched with the learned potential OrbMol-v2, and then with DFT. Each ion was relaxed in its likely spins, first in def2-SVP, from the neutral's structure, from forms that the potential proposed and, with up to 8 atoms, from stretched and bent ones. It's the lowest form that any start reached, even if its bonds changed. Other isomers weren't searched for, and may lie lower.", "energies": "Differences of single points on those structures, with all electrons and scalar relativity (X2C), in x2c-TZVPPall with diffuse s, p and d functions (on H, x2c-TZVPall with a diffuse s). Each electronic state is the lowest found in ωB97X-D3(BJ), and the other methods start from it. Open shells are unrestricted, and so is a singlet where that was found to lower it. The main method is ωB97M-V, whose VV10 term is added after convergence, and B2GP-PLYP is a double hybrid. Each species has the spin that is lowest in ωB97M-V, unless all three other functionals put another lower. PBE0, and r²SCAN more so, tend to spread a hole or an extra electron too widely, which makes such ions too stable. An anion counts only if it holds its electron, in ωB97M-V and at its own structure, since the energy of one that doesn't depends on the basis.", "CCSD(T)": "On BHandHLYP's determinant of the same state, in x2c-QZVPPall with diffuse s to f functions (on H, x2c-TZVPPall with diffuse s and p). The empty orbitals are cut to the natural ones with fillings over about 10⁻⁴, and MP2 adds the rest. The valence is correlated, with the outer core of groups 1 to 12 and the filled d shell of groups 13 and 14. It isn't extrapolated to a complete basis.", "shared_terms": "Every method's value includes the same spin–orbit shift, from two-component X2C with Boettger's screening, in a split-valence basis, with 30% exact and 70% non-collinear Slater exchange, whose spin part is scaled where a transition metal's spin would otherwise change. In tests that scaling itself lowered a state by up to 0.14 eV (2% of an ionisation energy), and which states had it isn't recorded. The shift can also miss much of a degenerate level's lowering, which matters most in small radicals of heavy metals. Adiabatic values and thresholds are for 0 K, with the same unscaled zero-point energies. Vertical ones have none. An affinity is positive where the anion lies below the neutral.", "neutrals_whose_search_was_refined_in_PBE0-D3(BJ)_in_dft": ["OH"]}, "checks_against_measurements": ["On 24 measured vertical ionisation energies of transition metals' compounds (d⁰ and d¹⁰ halides and oxides, metallocenes and two carbonyls), ωB97M-V is off by a mean of 0.22 eV (2.3%), which passes the limit of 5% that was set beforehand, as do its trends. It had no case like this one, so this counts as unchecked.", "On 23 measured adiabatic ionisation energies of transition metals' compounds (small oxides, carbonyls, Cp compounds and three monofluorides), ωB97M-V is off by a mean of 0.22 eV (2.9%), which passes the limit of 5% that was set beforehand, as do its trends. It had no case like this one, so this counts as unchecked.", "On 36 measured adiabatic electron affinities of transition metals' compounds (mostly oxides and carbonyls, with only two halides), ωB97M-V is off by a mean of 0.20 eV (9.8%), which passes the limit of 12% that was set beforehand, as do its trends. It had no case like this one, so this counts as unchecked.", "On 14 measured vertical detachment energies (two thirds of them of metal halides' closed-shell anions), ωB97M-V is off by a mean of 0.13 eV (2.7%), but that is too few to judge. It gave no value for 1 more. Its mean signed error is -2.0%, and its largest is 0.22 eV. Its differences between related molecules are 17% off, and 5 of the 5 that are clearly not zero have the right sign. The other methods' mean errors are PBE0-D3(BJ) 11.1% on 14, r²SCAN-D4 15.0% on 14, B2GP-PLYP-D3(BJ) 5.4% on 14, CCSD(T) 1.2% on 14.", "On 16 measured thresholds of dissociative ionisation (of halomethanes, three hydrides and three carbonyls), ωB97M-V is off by a mean of 0.25 eV (2.1%), which passes the limit of 3% that was set beforehand, as do its trends. It had no case like this one, so this counts as unchecked.", "Vertical affinities and the other thresholds have no check of their own."], "check_of_the_search": "120 of these molecules, of up to 25 atoms, were drawn at random and calculated again from other starts, with twice the search. Of 63 main-group ones, 59 kept their ionisation energies and adiabatic affinity within 0.05 eV (about 0.5% of an ionisation energy), and in 1 a value changed by over 0.2 eV or only one search found the ion. Of 57 with a transition metal, 54 kept their ionisation energies and adiabatic affinity within 0.05 eV (about 0.5% of an ionisation energy), and in none a value changed by over 0.2 eV or only one search found the ion.", "check_in_a_second_code": "Psi4 1.11 repeated ωB97M-V's single points for 56 small molecules drawn at random, from its own first guess and with no search for the electronic state. Of 99 adiabatic ionisation energies and affinities, 88 agree within 0.02 eV (about 0.2% of an ionisation energy, or 1% of an affinity), and 9 differ by over 0.1 eV. In 8 of those Psi4's total energies are the higher, as they would be if it stopped in a higher state. The median difference is 0.3 meV. ", "doubts": ["Some of these results are doubtful; see the notes after them."], "ionisation": {"vertical_ionisation_energy": {"eV": {"ωB97M-V": 10.61, "PBE0-D3(BJ)": 10.42, "r²SCAN-D4": 10.3, "B2GP-PLYP-D3(BJ)": 10.91, "CCSD(T)": 10.66}, "agreement": "They agree on its sign, and span 0.61 eV (6% of ωB97M-V's).", "of_which_eV": {"spin–orbit": 0.0}}, "adiabatic_ionisation_energy": {"eV": {"ωB97M-V": 10.11, "PBE0-D3(BJ)": 9.99, "r²SCAN-D4": 9.92, "B2GP-PLYP-D3(BJ)": 10.26, "CCSD(T)": 10.23}, "agreement": "They agree on its sign, and span 0.34 eV (3% of ωB97M-V's).", "of_which_eV": {"zero-point": -0.01, "spin–orbit": 0.0}}, "the_ion's_relaxation_from_the_neutral's_structure_in_ωB97M-V_eV": -0.49, "the_orbital_that_is_emptied_in_ωB97M-V": {"percent_on": {"O 2p": 98}, "rms_radius_Å": 1.6, "without_that_electron_it_is_a": "doublet"}}, "attachment": {"vertical_electron_affinity": {"eV": {"ωB97M-V": 1.81, "PBE0-D3(BJ)": 1.84, "r²SCAN-D4": 1.8, "B2GP-PLYP-D3(BJ)": 1.71, "CCSD(T)": 1.82}, "agreement": "They agree on its sign, and span 0.13 eV (7% of ωB97M-V's).", "of_which_eV": {"spin–orbit": 0.0}}, "adiabatic_electron_affinity": {"eV": {"ωB97M-V": 1.99, "PBE0-D3(BJ)": 1.99, "r²SCAN-D4": 2.0, "B2GP-PLYP-D3(BJ)": 1.92, "CCSD(T)": 2.03}, "agreement": "They agree on its sign, and span 0.11 eV (6% of ωB97M-V's).", "of_which_eV": {"zero-point": 0.02, "spin–orbit": 0.0}}, "anion's_vertical_detachment_energy": {"eV": {"ωB97M-V": 2.14, "PBE0-D3(BJ)": 2.14, "r²SCAN-D4": 2.08, "B2GP-PLYP-D3(BJ)": 1.96, "CCSD(T)": 2.09}, "agreement": "They agree on its sign, and span 0.18 eV (8% of ωB97M-V's).", "of_which_eV": {"spin–orbit": 0.0}}, "the_ion's_relaxation_from_the_neutral's_structure_in_ωB97M-V_eV": -0.15, "the_extra_electron's_orbital_in_the_relaxed_anion_in_ωB97M-V": {"percent_on": {"Nb 4d": 47, "Nb 5s": 34, "O 2p": 8, "beyond the free atoms' filled and partly filled shells": 10}, "rms_radius_Å": 1.7, "without_that_electron_it_is_a": "singlet"}}, "breaking": {"a_threshold_is": "The least energy that an electron has to bring, for two parts at rest in their lowest forms. An ion can appear later than that, since no barrier or rate of breaking is calculated, and attachment happens only at the molecule's resonances, which aren't calculated either. A negative threshold means that the step gives out energy. To break a bond into neutrals or an ion pair, an electron usually has to excite the molecule first, which can take several eV more than the energy given. Only the breaks that are listed were calculated, and another, such as one within a ligand or the loss of H2 or HX, may need less.", "breaks": [{"parts": [{"species": "NbO(OH)", "name": "hydroxooxoniobium", "spins": {"NbO(OH)": "triplet", "NbO(OH)⁺": "doublet", "NbO(OH)⁻": "quartet"}, "in_ωB97M-V_eV": {"adiabatic ionisation energy": 7.29, "adiabatic electron affinity": 1.07}}, {"species": "O", "name": "oxygen atom", "spins": {"O": "triplet", "O⁺": "quartet", "O⁻": "doublet"}, "in_ωB97M-V_eV": {"adiabatic ionisation energy": 13.79, "adiabatic electron affinity": 1.47}}], "thresholds": [{"bond dissociation energy at 0 K": "NbO2(OH) → NbO(OH) + O", "eV": {"ωB97M-V": 6.69, "PBE0-D3(BJ)": 6.58, "r²SCAN-D4": 6.85, "B2GP-PLYP-D3(BJ)": 6.93, "CCSD(T)": 6.89}, "agreement": "They agree on its sign, and span 0.35 eV (5% of ωB97M-V's).", "of_which_eV": {"zero-point": -0.1, "spin–orbit": -0.01}}, {"dissociative ionisation": "e⁻ + NbO2(OH) → NbO(OH)⁺ + O + 2 e⁻", "eV": {"ωB97M-V": 13.98, "PBE0-D3(BJ)": 13.93, "r²SCAN-D4": 14.17, "B2GP-PLYP-D3(BJ)": 14.14, "CCSD(T)": 14.15}, "agreement": "They agree on its sign, and span 0.24 eV (2% of ωB97M-V's).", "of_which_eV": {"zero-point": -0.08, "spin–orbit": 0.0}, "dissociation_energy_of_NbO2(OH)⁺_into_these_in_ωB97M-V_eV": 3.87}, {"dissociative ionisation": "e⁻ + NbO2(OH) → NbO(OH) + O⁺ + 2 e⁻", "eV": {"ωB97M-V": 20.47, "PBE0-D3(BJ)": 20.41, "r²SCAN-D4": 20.53, "B2GP-PLYP-D3(BJ)": 20.58, "CCSD(T)": 20.39}, "agreement": "They agree on its sign, and span 0.19 eV (1% of ωB97M-V's).", "of_which_eV": {"zero-point": -0.1, "spin–orbit": -0.01}, "dissociation_energy_of_NbO2(OH)⁺_into_these_in_ωB97M-V_eV": 10.36}, {"dissociative attachment": "e⁻ + NbO2(OH) → NbO(OH)⁻ + O", "eV": {"ωB97M-V": 5.62, "PBE0-D3(BJ)": 5.48, "r²SCAN-D4": 5.79, "B2GP-PLYP-D3(BJ)": 5.94, "CCSD(T)": 5.77}, "agreement": "They agree on its sign, and span 0.46 eV (8% of ωB97M-V's).", "of_which_eV": {"zero-point": -0.12, "spin–orbit": 0.0}, "dissociation_energy_of_NbO2(OH)⁻_into_these_in_ωB97M-V_eV": 7.61}, {"dissociative attachment": "e⁻ + NbO2(OH) → NbO(OH) + O⁻", "eV": {"ωB97M-V": 5.22, "PBE0-D3(BJ)": 5.21, "r²SCAN-D4": 5.36, "B2GP-PLYP-D3(BJ)": 5.56, "CCSD(T)": 5.5}, "agreement": "They agree on its sign, and span 0.35 eV (7% of ωB97M-V's).", "of_which_eV": {"zero-point": -0.1, "spin–orbit": -0.01}, "dissociation_energy_of_NbO2(OH)⁻_into_these_in_ωB97M-V_eV": 7.21}, {"ion pair": "e⁻ + NbO2(OH) → NbO(OH)⁺ + O⁻ + e⁻", "eV": {"ωB97M-V": 12.51, "PBE0-D3(BJ)": 12.56, "r²SCAN-D4": 12.68, "B2GP-PLYP-D3(BJ)": 12.77, "CCSD(T)": 12.76}, "agreement": "They agree on its sign, and span 0.26 eV (2% of ωB97M-V's).", "of_which_eV": {"zero-point": -0.08, "spin–orbit": 0.0}}]}, {"parts": [{"species": "NbO2", "name": "niobium dioxide", "spins": {"NbO2": "doublet", "NbO2⁺": "singlet", "NbO2⁻": "singlet"}, "in_ωB97M-V_eV": {"adiabatic ionisation energy": 7.75, "adiabatic electron affinity": 1.76}}, {"species": "OH", "name": "hydroxyl radical", "spins": {"OH": "doublet", "OH⁺": "triplet", "OH⁻": "singlet"}, "in_ωB97M-V_eV": {"adiabatic ionisation energy": 12.98, "adiabatic electron affinity": 1.7}}], "thresholds": [{"bond dissociation energy at 0 K": "NbO2(OH) → NbO2 + OH", "eV": {"ωB97M-V": 5.02, "PBE0-D3(BJ)": 4.81, "r²SCAN-D4": 4.84, "B2GP-PLYP-D3(BJ)": 4.88, "CCSD(T)": 4.91}, "agreement": "They agree on its sign, and span 0.21 eV (4% of ωB97M-V's).", "of_which_eV": {"zero-point": -0.13, "spin–orbit": 0.0}}, {"dissociative ionisation": "e⁻ + NbO2(OH) → NbO2⁺ + OH + 2 e⁻", "eV": {"ωB97M-V": 12.76, "PBE0-D3(BJ)": 12.7, "r²SCAN-D4": 12.74, "B2GP-PLYP-D3(BJ)": 12.61, "CCSD(T)": 12.7}, "agreement": "They agree on its sign, and span 0.15 eV (1% of ωB97M-V's).", "of_which_eV": {"zero-point": -0.12, "spin–orbit": 0.0}, "dissociation_energy_of_NbO2(OH)⁺_into_these_in_ωB97M-V_eV": 2.65}, {"dissociative ionisation": "e⁻ + NbO2(OH) → NbO2 + OH⁺ + 2 e⁻", "eV": {"ωB97M-V": 17.99, "PBE0-D3(BJ)": 17.77, "r²SCAN-D4": 17.84, "B2GP-PLYP-D3(BJ)": 17.8, "CCSD(T)": 17.84}, "agreement": "They agree on its sign, and span 0.22 eV (1% of ωB97M-V's).", "of_which_eV": {"zero-point": -0.17, "spin–orbit": 0.0}, "dissociation_energy_of_NbO2(OH)⁺_into_these_in_ωB97M-V_eV": 7.88}, {"dissociative attachment": "e⁻ + NbO2(OH) → NbO2⁻ + OH", "eV": {"ωB97M-V": 3.25, "PBE0-D3(BJ)": 3.15, "r²SCAN-D4": 3.18, "B2GP-PLYP-D3(BJ)": 3.3, "CCSD(T)": 3.08}, "agreement": "They agree on its sign, and span 0.22 eV (7% of ωB97M-V's).", "of_which_eV": {"zero-point": -0.14, "spin–orbit": -0.01}, "dissociation_energy_of_NbO2(OH)⁻_into_these_in_ωB97M-V_eV": 5.24}, {"dissociative attachment": "e⁻ + NbO2(OH) → NbO2 + OH⁻", "eV": {"ωB97M-V": 3.31, "PBE0-D3(BJ)": 3.23, "r²SCAN-D4": 3.23, "B2GP-PLYP-D3(BJ)": 3.14, "CCSD(T)": 3.13}, "agreement": "They agree on its sign, and span 0.18 eV (5% of ωB97M-V's).", "of_which_eV": {"zero-point": -0.13, "spin–orbit": 0.0}, "dissociation_energy_of_NbO2(OH)⁻_into_these_in_ωB97M-V_eV": 5.3}, {"ion pair": "e⁻ + NbO2(OH) → NbO2⁺ + OH⁻ + e⁻", "eV": {"ωB97M-V": 11.06, "PBE0-D3(BJ)": 11.13, "r²SCAN-D4": 11.12, "B2GP-PLYP-D3(BJ)": 10.88, "CCSD(T)": 10.92}, "agreement": "They agree on its sign, and span 0.25 eV (2% of ωB97M-V's).", "of_which_eV": {"zero-point": -0.12, "spin–orbit": 0.0}}]}], "notes": ["In ωB97M-V the lowest dissociative ionisation here is e⁻ + NbO2(OH) → NbO2⁺ + OH + 2 e⁻, at 12.76 eV. It's the lowest in the other methods too.", "In ωB97M-V the lowest dissociative attachment here is e⁻ + NbO2(OH) → NbO2⁻ + OH, at 3.25 eV. Another is lower in B2GP-PLYP-D3(BJ)."]}, "structures": [{"species": "NbO2(OH)", "spin": "singlet", "starts_relaxed": {"by the learned potential": 24, "by DFT": 5}, "in_ωB97X-D3(BJ)": {"parts": [{"part": "Nb", "count": 1, "Hirshfeld_charge_e": 1.1}, {"part": "O", "count": 2, "distances_Å": {"Nb–O": 1.709}, "Hirshfeld_charge_e": -0.44}, {"part": "OH", "count": 1, "distances_Å": {"Nb–O": 1.929}, "Hirshfeld_charge_e": -0.22}], "angles_degrees": {"O–Nb–O": [109, 115, 117]}, "zero_point_energy_eV": 0.512, "harmonic_wavenumbers_cm⁻¹": "152 217 305 369 519 710 994 1042 3950", "atoms_Å": "Nb 0.000 0.000 0.000; O -0.970 1.334 -0.450; O 0.391 0.120 1.659; O 1.454 -0.383 -1.208; H 2.392 -0.541 -1.108"}}, {"species": "NbO2(OH)⁺", "spin": "doublet", "⟨S²⟩_in_ωB97M-V": 0.77, "starts_relaxed": {"by the learned potential": 22, "by DFT": 7}, "in_ωB97X-D3(BJ)": {"parts": [{"part": "Nb", "count": 1, "Hirshfeld_charge_e": 1.38, "Hirshfeld_spin": -0.07}, {"part": "O", "count": 1, "distances_Å": {"Nb–O": 1.66}, "Hirshfeld_charge_e": -0.24, "Hirshfeld_spin": 0.16}, {"part": "O", "count": 1, "distances_Å": {"Nb–O": 1.862}, "Hirshfeld_charge_e": -0.11, "Hirshfeld_spin": 0.91}, {"part": "OH", "count": 1, "distances_Å": {"Nb–O": 1.83}, "Hirshfeld_charge_e": -0.04, "Hirshfeld_spin": 0.0}], "angles_degrees": {"O–Nb–O": [101, 110]}, "zero_point_energy_eV": 0.501, "harmonic_wavenumbers_cm⁻¹": "180 212 251 444 553 685 841 1085 3835", "atoms_Å": "Nb 0.000 0.000 0.000; O -0.413 1.530 -0.493; O 0.253 0.286 1.823; O 1.571 -0.520 -0.780; H 2.329 -0.255 -1.317"}}, {"species": "NbO2(OH)⁻", "spin": "doublet", "⟨S²⟩_in_ωB97M-V": 0.75, "starts_relaxed": {"by the learned potential": 22, "by DFT": 7}, "in_ωB97X-D3(BJ)": {"parts": [{"part": "Nb", "count": 1, "Hirshfeld_charge_e": 0.48, "Hirshfeld_spin": 0.97}, {"part": "O", "count": 2, "distances_Å": {"Nb–O": 1.752}, "Hirshfeld_charge_e": -0.58, "Hirshfeld_spin": 0.01}, {"part": "OH", "count": 1, "distances_Å": {"Nb–O": 1.991}, "Hirshfeld_charge_e": -0.33, "Hirshfeld_spin": 0.01}], "angles_degrees": {"O–Nb–O": [114, 116]}, "zero_point_energy_eV": 0.492, "harmonic_wavenumbers_cm⁻¹": "143 202 292 355 544 606 904 951 3937", "atoms_Å": "Nb 0.000 0.000 0.000; O -1.112 1.324 -0.287; O 0.590 -0.074 1.649; O 1.359 -0.329 -1.417; H 2.230 -0.657 -1.189"}}], "notes_on_the_results": {"doubts": ["CCSD(T) is unsure, since its triples move it by 0.63 eV for e⁻ + NbO2(OH) → NbO(OH) + O⁺ + 2 e⁻ (and over 0.6 eV for 1 more threshold).", "The doublet of NbO(OH)⁻ lies too close to its quartet to be sure of its spin.", "In ωB97M-V, NbO2⁻ is a mixture of spins (⟨S²⟩ is 0.41, against 0.00 for a pure singlet), and no energy is corrected for that.", "In the reference determinant of B2GP-PLYP-D3(BJ), NbO2(OH)⁺ at the neutral's structure is a mixture of spins (⟨S²⟩ is 0.92, against 0.75 for a pure doublet), which makes B2GP-PLYP-D3(BJ) less sure."]}, "run_times": ["search over shapes, conformers and spins, with the learned potential OrbMol-v2, 3 runs (3 to 5 atoms): 10 to 25 s each on 4 vCPUs (AMD EPYC).", "ωB97X-D3(BJ) relaxations of a neutral species, with its vibrations, and its single points in four functionals and with spin–orbit coupling, and its ions at that structure, its Hartree–Fock orbitals and its dipole in small fields, in PySCF, 5 runs (1 to 5 atoms): 21 to 608 s each on 4 vCPUs (AMD EPYC, Intel Xeon).", "CCSD(T) in a quadruple-zeta basis, in PySCF, 12 runs (3 to 5 atoms): 30 to 647 s each on 8 vCPUs (AMD EPYC, Intel Xeon).", "search over the ions' shapes, conformers and spins, with the learned potential OrbMol-v2, 3 runs (3 to 5 atoms): 14 to 20 s each on 4 vCPUs (AMD EPYC).", "ωB97X-D3(BJ) relaxations of a cation, with its vibrations, and its single points in four functionals and with spin–orbit coupling, in PySCF, 5 runs (1 to 5 atoms): 7 to 837 s each on 4 vCPUs (AMD EPYC).", "ωB97X-D3(BJ) relaxations of an anion, with its vibrations, and its single points in four functionals and with spin–orbit coupling, in PySCF, 5 runs (1 to 5 atoms): 10 to 503 s each on 4 vCPUs (AMD EPYC).", "CCSD(T) in a quadruple-zeta basis, in PySCF, 6 runs (1 to 2 atoms): 5 to 10 s each on 4 vCPUs (AMD EPYC)."]}